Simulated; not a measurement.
{"formula": "Cs2MgSn3Se8", "space_group": "P2_12_12_1", "property": "relaxed structure and ground state", "method": {"name": "revPBE", "program": "dft", "in_general": "The crystal is relaxed with density functional theory in a plane-wave PAW code, using revPBE, a GGA functional, with spin. DFT starts from a learned potential's guess (PET-MAD or PET-OMat) where that lies near the starting structure, and from the starting structure too where the guess goes far. A few collinear magnetic orders are tried wherever a moment survives, and the relaxation keeps the starting symmetry unless such an order lowers it. All this is at 0 K, for perfectly ordered crystals, without zero-point energy, spin–orbit coupling, a Hubbard U or long-range dispersion forces."}, "structure": {"cell": {"a": 8.216, "b": 15.083, "c": 19.292}, "sites": [["Cs", "4a", 0.2131, 0.2165, 0.1656], ["Cs", "4a", 0.2259, 0.8593, 0.0601], ["Mg", "4a", 0.0128, 1.0074, 0.3496], ["Sn", "4a", 0.0091, 0.4747, 0.6421], ["Sn", "4a", 0.2193, 0.4501, 0.9812], ["Sn", "4a", 0.2503, 0.4617, 0.3143], ["Se", "4a", 0.0079, 0.0764, 0.9687], ["Se", "4a", -0.0005, 0.0914, 0.7565], ["Se", "4a", 0.0205, 0.9145, 0.2338], ["Se", "4a", 0.0171, 0.8912, 0.4508], ["Se", "4a", 0.2342, 0.6178, 0.1472], ["Se", "4a", 0.2058, 0.6137, 0.936], ["Se", "4a", 0.2443, 0.8784, 0.8567], ["Se", "4a", 0.2709, 0.6245, 0.3584]], "relaxed_in": "revPBE", "starting_structure": "a measured one from the Crystallography Open Database", "before_relaxation": {"space_group": "P2_12_12_1", "cell": {"a": 7.905, "b": 12.766, "c": 18.474}, "sites": [["Cs", "4a", 0.2457, 0.1827, 0.1551], ["Cs", "4a", 0.2492, 0.8699, 0.0535], ["Mg", "4a", 0.0204, 0.9972, 0.3473], ["Sn", "4a", 0.0065, 0.482, 0.6519], ["Sn", "4a", 0.2327, 0.4298, 0.9848], ["Sn", "4a", 0.2371, 0.4483, 0.3198], ["Se", "4a", 0.0085, 0.1151, 0.9523], ["Se", "4a", 0.0126, 0.1069, 0.7389], ["Se", "4a", 0.027, 0.8819, 0.2333], ["Se", "4a", 0.0344, 0.8746, 0.458], ["Se", "4a", 0.2313, 0.6232, 0.1569], ["Se", "4a", 0.2395, 0.6228, 0.9497], ["Se", "4a", 0.2435, 0.8651, 0.8513], ["Se", "4a", 0.2442, 0.6418, 0.3559]]}}, "values": {"volume_Å3_per_atom": 42.69, "density_g_per_cm3": 3.55, "formation_energy_eV_per_atom": -0.755, "band_gap_eV": 1.57, "least_direct_gap_eV": 1.57, "magnetic_order": "none"}, "measured": ["The calculation began from the structure of COD 4001811 (Morris et al., Chemistry of Materials, 2013, doi:10.1021/cm401817r)."], "notes_on_the_results": {"notes": ["Relaxed Cs₂MgSn₃Se₈: space group P2_12_12_1, 56 atoms in the primitive cell, 42.69 Å³ per atom, 3.55 g/cm³", "Neighbours: Cs1 has 8 Se at 3.95 to 4.73 Å and 1 Sn at 4.69 Å [2 more Se at 4.97 to 5.00 Å]. Cs2 has 8 Se at 3.84 to 4.47 Å [1 more Se at 4.80 Å]. Mg has 4 Se (2 at 2.63 and 2 at 2.64 Å) [MgSe₄ tetrahedron, angles 100 to 115°]. Sn1, Sn2 and Sn3 have 4 Se at 2.51 to 2.63 Å [SnSe₄ tetrahedron, angles 96 to 118°]. Se1 has 2 Sn at 2.59 and 2.63 Å (99° apart) and 3 Cs (1 at 4.13, 1 at 4.66 and 1 at 4.73 Å). Se2 and Se8 have 2 Sn at 2.59 to 2.63 Å (84 to 99° apart) and 2 Cs at 4.02 to 4.48 Å. Se3 and Se7 have 1 Sn at 2.51 to 2.54 Å, 1 Mg at 2.64 Å and 2 Cs at 3.84 to 4.05 Å. Se4 and Se5 have 1 Sn at 2.51 to 2.53 Å, 1 Mg at 2.63 Å and 1 Cs at 3.95 to 4.01 Å. Se6 has 2 Sn at 2.62 and 2.63 Å (83° apart) and 3 Cs (1 at 3.96, 1 at 4.29 and 1 at 4.42 Å). The shortest Sn–Sn distance is 3.49 Å and Mg–Sn 3.88 Å.", "DFT ends in this structure from a learned potential's guess, which lay near the starting structure.", "Formation energy: −0.755 eV per atom, from bcc Cs (space group Im-3m), hcp Mg (space group P6_3/mmc), grey Sn (space group Fd-3m) and trigonal Se (space group P3_121).", "Magnetism: no moments survive from a start with parallel spins.", "Band gap (revPBE): 1.57 eV, direct, at Γ."]}, "run_times": {"this_calculation": ["The learned potential PET-MAD, first guess at the structure, which DFT may not use (56 atoms): 27 s on 4 vCPUs (AMD EPYC).", "revPBE single point (56 atoms, 6 k-points, spin-polarised): 51 s on 16 vCPUs (Intel Xeon).", "revPBE relaxation, 3 runs (56 atoms): from 42 s (4 k-points, 6 steps) to 2.2 min (6 k-points, 14 steps) on 16 vCPUs, summing to 3.8 min.", "revPBE single point with band energies, 2 runs (56 atoms, 4 k-points): 82 s (bands at 19 k-points) and 4.0 min (bands at 68 k-points) on 16 vCPUs (AMD EPYC).", "Together these used 2.7 vCPU-hours."]}}